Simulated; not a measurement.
{"formula": "Hg2ZnTe3", "space_group": "Cc", "property": "point defect", "of": {"defect": "Zn on Hg's site", "site": ["Hg", "4a", 0.0037, 0.2551, 0.4996]}, "method": {"name": "DD-RSH-CAM supercell at one k-point, with the atoms held where r²SCAN+rVV10 left them after a search in PBEsol, and corrected for its size", "program": "VASP 6.6.1, with our DFT code for the band gap and the permittivities, and pydefect 0.10.1 for the correction"}, "notes": ["Charges from +2 to −2 were calculated, in a supercell of 48 atoms whose images lie 11.9 Å apart. There, at one mean-value k-point, away from Γ, VASP relaxed 16 defect structures with PBEsol, and then, with r²SCAN+rVV10, the best at each charge that the defect held. A relaxation stops, often at its first step in the second functional, once it is predicted to gain under 4 meV more in the first or 8 meV in the second, and that gain is counted. One that runs out of steps may have up to 50 meV left. The size correction (after Kumagai and Oba) uses a static permittivity of 16.3 to 16.6 by axis, from our DFT code's perturbation theory with r²SCAN. That functional gives this crystal a direct gap of only 0.23 eV, so the permittivity is a rough one, from a coarse k-mesh that avoids the points of high symmetry. Of two sites it is on the one that is lowest at a charge of 0, by 0.01 eV in PBEsol. Its other charges were started only there, and on another site its levels may differ.", "An electron that might trap itself beside it wasn't sought. Only the nearest neighbours are listed, so longer bonds may be left out.", "The remaining notes are on the crystal's structure and ground state.", "With spin–orbit coupling a gap in r²SCAN+rVV10 is usually too narrow, so it needn't be nearer the real one than the gap without."], "caution": "Some of these results are doubtful; see the notes after them.", "structure": {"cell": {"a": 7.79, "b": 13.539, "c": 7.785, "beta": 109.25}, "sites": [["Hg", "4a", 0, 0.0847, 0], ["Hg", "4a", 0.0037, 0.2551, 0.4996], ["Zn", "4a", 0.0009, 0.42, 0.9984], ["Te", "4a", 0.1163, 0.4261, 0.3588], ["Te", "4a", 0.1212, 0.2603, 0.8824], ["Te", "4a", 0.1428, 0.0846, 0.3833]], "relaxed_in": "r²SCAN+rVV10", "starting_structure": "a calculated one from the Alexandria database"}, "values": {"host_band_gap_eV": 0.89, "stable_charges": [0], "transition_levels": []}, "ground_state": {"method": "r²SCAN+rVV10", "program": "our DFT code", "energy_above_hull_meV_per_atom": 5, "magnetic_order": "none"}, "notes_on_the_results": {"notes": ["Those differ slightly, which adds to the error of any difference between the runs, and can by itself fail a check.", "VASP then ran DD-RSH-CAM on one of the defect's structures and on the perfect cell, with the atoms held. Those are the states that were stable in r²SCAN or might become so, and the hybrid hasn't tested any other charge. The valence-band top is the perfect cell's highest level, moved by r²SCAN's step from its k-point to the true top, and the gap of 0.9 eV is DD-RSH-CAM's by our DFT code. Spin–orbit coupling is left out, and may narrow that gap by up to a few tenths of an eV. DD-RSH-CAM's share of exact exchange falls from 100% at short range to 8% at long range, which is the inverse of the crystal's electronic permittivity, and is half way between at 0.4 Å.", "The defect is neutral at every Fermi level, with no level found in the gap. No positive state was found to be stable in the gap. No negative state was found to be stable in the gap.", "Counting from the valence-band top, the study from r²SCAN+rVV10's energies, in HSE06's gap of 0.7 eV, has no level in the gap.", "At a charge of 0, it has 4 Te at 2.67 Å, where Hg had 4 Te at 2.82 Å.", "The remaining notes are on the crystal's structure and ground state.", "In r²SCAN+rVV10, a gap as narrow as this crystal's is often half the real one, or less."], "on_the_method": {"known_error": "This sort of defect wasn't checked systematically, but donors' levels deeper than 0.1 eV were 0.4 eV from measured ones on average, and anion vacancies' 0.2 eV."}}, "run_times": {"this_property": ["Our DFT code, r²SCAN DFPT permittivity and Born charges with their ground state (12 atoms, 108 k-points, 240-point k-mesh for the density and further k-points of its own for the field's response): 4.3 min on 16 vCPUs (AMD EPYC).", "Our DFT code, RPA@r²SCAN dielectric matrix at one q-point with its ground state (12 atoms, 1 k-point, 1,617 empty bands, 150 eV screening cutoff): 25 s on 16 vCPUs (AMD EPYC).", "Our DFT code, DD-RSH-CAM single point (12 atoms, 36 k-points): 4.1 min on 16 vCPUs (AMD EPYC).", "Our DFT code, DD-RSH-CAM's screened stand-in single point with band energies (12 atoms, 36 k-points, bands at 5 k-points): 5.8 min on 16 vCPUs (AMD EPYC).", "Our DFT code, r²SCAN single point, 2 runs (12 atoms): 32 s (3×3×3 k-mesh) and 72 s (108 k-points) on 4 vCPUs (Intel Xeon).", "Our DFT code, r²SCAN single point with band energies, 4 runs (12 atoms): from 21 s (60 k-points, bands at 4 k-points) to 75 s (4×4×4 k-mesh, bands at 94 k-points) on 4 vCPUs, summing to 2.6 min.", "Our DFT code, HSE06 single point (12 atoms, 36 k-points): 1.7 min on 16 vCPUs (AMD EPYC).", "Our DFT code, HSE06 single point with band energies (12 atoms, 36 k-points, bands at 5 k-points): 4.6 min on 16 vCPUs (Intel Xeon).", "Our DFT code, r²SCAN DFPT permittivity and Born charges with their ground state (12 atoms, 3×3×3 k-mesh): 14 min on 4 vCPUs (AMD EPYC 9R45).", "Our DFT code, r²SCAN DFPT Γ-point phonons with their ground state (12 atoms, 3×3×3 k-mesh): 3.7 min on one H100 GPU.", "pydefect, finite-size charge corrections, 12 runs: 2 to 5 s each on 4 vCPUs (AMD EPYC), summing to 35 s.", "Its runs, timed or not, include those on the perfect crystal, and the semilocal search for the defect's structures."]}}